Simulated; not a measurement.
{"formula": "Ni2Fe3Sn(PO4)6", "space_group": "R3", "property": "Mössbauer parameters", "of": {"nucleus": "119Sn"}, "method": {"name": "r²SCAN", "program": "dft", "known_error": "In our tests its isomer shifts missed 27 measured ones by 0.12 mm/s on average, and its splittings were typically a quarter off, and too large for tin(II)."}, "notes": ["The parameters are for atoms at rest. Velocities are for the γ ray of 23.87 keV. They are calculated without the U, on the structure and in the magnetic order that r²SCAN+U gave. The splitting has the sign of eQVzz, for the excited level's tabulated quadrupole moment Q of −132 mb (Stone, IAEA, INDC(NDS)-0833, 2021).", "The hyperfine field rests on the calculated magnetic order, leaves out its orbital and dipolar parts, and isn't given as a value. At Sb in Pd₂MnSb it was 15% too large (Phys. Rev. C 13, OSTI 7362589).", "The isomer shift is against CaSnO₃ or SnO₂, from the density at the nucleus by a straight line that is fitted to the measured shifts of 27 sites. How well it ranks similar crystals hasn't been tested.", "Spin–orbit coupling is left out, which can move the gradients at and beside Sn. In our tests it moved some heavy elements' by next to nothing, and Bi's in Bi₂Se₃ by over half.", "The gradients are those of the magnetic state, whose order, uneven filling of the orbitals or slight distortion can give a site a gradient or an asymmetry that the structure's symmetry forbids.", "The remaining notes are on the crystal's structure and ground state.", "r²SCAN+U can choose the wrong magnetic order, or give one to a crystal that really has none."], "caution": "The crystal's structure or ground state is in some doubt; see the notes after the results.", "values": {"sites": {"Sn": {"isomer_shift_mm_per_s": -0.24, "quadrupole_splitting_mm_per_s": -0.07, "Vzz_1e21_V_per_m2": 0.83, "asymmetry": 0, "Vzz_axis": "along c", "contact_hyperfine_field_T": null}}}, "structure": {"cell": {"a": 8.578, "c": 20.529}, "sites": [["Ni", "3a", 0, 0, 0], ["Ni", "3a", 0, 0, 0.4958], ["Fe", "3a", 0, 0, 0.1415], ["Fe", "3a", 0, 0, 0.3516], ["Fe", "3a", 0, 0, 0.6403], ["Sn", "3a", 0, 0, 0.8541], ["P", "9b", 0.0044, 0.2975, 0.2465], ["P", "9b", 0.0345, 0.6674, 0.4123], ["O", "9b", 0.0057, 0.7993, 0.8083], ["O", "9b", 0.0111, 0.8333, 0.4211], ["O", "9b", 0.0152, 0.2042, 0.3073], ["O", "9b", 0.0171, 0.1836, 0.9231], ["O", "9b", 0.1384, 0.4657, 0.8516], ["O", "9b", 0.1422, 0.675, 0.3527], ["O", "9b", 0.168, 0.6813, 0.7377], ["O", "9b", 0.1676, 0.4883, 0.2372]], "relaxed_in": "r²SCAN+U (U = 2.4 eV on Ni and 2.5 eV on Fe)", "starting_structure": "a calculated one from the Materials Project"}, "ground_state": {"method": "r²SCAN+U", "program": "dft", "energy_above_hull_meV_per_atom": 46, "magnetic_order": "ferromagnetic", "kind_of_order_is_decided_in_this_method": false}, "notes_on_the_results": {"notes": ["At Sn the calculation gives a contact hyperfine field of +4.1 T, counted as positive along the crystal's net spin moment.", "By Löwdin's projections, Sn's valence shell holds 0.75 s and 1.39 p electrons, of which the p orbital along the axis of Vzz holds 0.47 electrons, and the two across it 0.46 each on average. These counts move charge from anions to cations, so they compare only between sites with like neighbours, and to about 0.03 electron. In our tests an imbalance of under 0.2 electron followed the gradient poorly. In a few test crystals an s electron was worth about +3.6 mm/s of shift, and a p electron −0.4.", "The remaining notes are on the crystal's structure and ground state.", "The magnetic order is undecided, since the lowest states are too close to rank with confidence.", "The electrons with a U may settle in several states, and this is the lowest that a search found in this cell.", "The ground state's Fermi level lies about 0.1 eV below a gap of about 2.6 eV, with 1 hole between them for every 36 atoms. A functional without exact exchange, or a high symmetry, can spread out a carrier that the real crystal traps.", "The crystal comes out as a metal with its U, which suits insulators: a U favours moments, and an order of charges or orbitals that would open a gap can be missed."]}, "run_times": {"this_property": ["r²SCAN single point, 3 runs (36 atoms, spin-polarised): from 38 s (3×3×3 k-mesh) to 3.6 min (6×6×6 k-mesh) on 16 vCPUs (AMD EPYC), summing to 7.6 min.", "r²SCAN single point with electric field gradients, 2 runs (36 atoms, spin-polarised): 1.9 min (5×5×5 k-mesh) and 2.8 min (6×6×6 k-mesh) on 16 vCPUs (AMD EPYC).", "Together these used 3.3 vCPU-hours."]}}